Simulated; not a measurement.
{"fragment": "Ir", "formula": "Ir", "face": "Ir(111)", "about": "Part of a network of reactions for the thermal atomic layer deposition of Ir on itself. The slab was cut from the crystal at rev-vdW-DF2's lattice (a = 3.859 Å), and is 11.1 Å thick, with its lowest 67% of atoms held. In rev-vdW-DF2's tests of this slab with Cl, CO and an adatom, a finer k-mesh than the energies' moved an energy of adsorption by up to 0.02 eV (1.0%), a wider cell (where the site was the same) by 0.05 eV (2.3%), and more held layers by 0.06 eV (2.9%), where the percentages are of those energies' mean size.", "method": "Plane-wave PAW DFT. rev-vdW-DF2 made the structures and vibrations, from starts that learned potentials proposed, and r²SCAN+rVV10, optB88-vdW and RPBE are single points on those structures. optB88-vdW is close kin to rev-vdW-DF2, so their agreement shows little, and RPBE has no dispersion, so it binds large fragments too weakly. A star marks what is adsorbed. Each fragment is alone in its cell on a clean face, where a film that grows is crowded and rough. Energies are electronic, with no zero-point energy unless they say so. The slab is Ir96, with its lowest 64 atoms held, in a cell of 1.03 nm² by 25 Å, with a dipole correction. Its k-mesh is 2×2 shifted for structures and 3×3 shifted for energies, which are extrapolated from a Gaussian smearing of 0.2 eV. Each energy had a search for lower electronic states. rev-vdW-DF2's also tested for a magnet, and the other methods have spin only where it found one. Free molecules and solids were relaxed in rev-vdW-DF2 too, in cells and meshes of their own, and each method has one cutoff for them and the slab. Atoms count as bonded within 1.22 times the sum of their covalent radii plus 0.1 Å, and hollows of different stacking aren't told apart. Wavenumbers are with the slab held still, so by the reduced mass the stretch of a bond to one of its atoms is too low, by up to about half where that atom is much the lighter.", "search": "The learned potential PET-MAD relaxed 32 starts, which were made by docking it at random sites. Another learned potential relaxed 48 more starts. DFT relaxed 2 of the proposed structures.", "known_errors": ["Against 9 binding energies of H, O and small molecules on Ru, Rh and Ir, derived from measurements, the mean absolute error was 0.33 eV (29% of the mean size) in rev-vdW-DF2, 0.49 (43%) in r²SCAN+rVV10, 0.33 (29%) in optB88-vdW and 0.29 (25%) in RPBE. In rev-vdW-DF2, all of them were too strong. RPBE's error is mostly that of NH₃ and two alkanes, which it binds too weakly or not at all. In rev-vdW-DF2, 7 differences between them of over 0.2 eV (0.61 on average) were 25% off, and 100% had the right sign. So rev-vdW-DF2 missed our pass mark (0.2 eV and 25%, with differences under 50% off and 85% right in sign). Trends between faces are barely tested. No measured case had a halogen, a precursor or a large ligand, or was on Mo or a compound.", "A random 75 early fragments were searched again, about three times as hard and from another seed. In rev-vdW-DF2 that found a state over 0.1 eV lower (3% of a mean formation energy) in 6 of them, by at most 0.8 eV. The larger ones among them had had about 50 to 65 starts on PET-MAD, where later ones have 112."], "formation_energy_eV": {"reaction": "Ir(solid) → Ir*", "rev-vdW-DF2": 1.83, "r²SCAN+rVV10": 1.93, "optB88-vdW": 1.73, "RPBE": 1.72, "range": "0.21 eV, 12% of their mean size (0.20 eV without RPBE)", "signs": "agree"}, "in_rev-vdW-DF2": {"bonded": "Ir to 3 Ir", "bonds_to_the_slab_Å": {"Ir1–Ir(s)": [2.45, 2.45, 2.45]}, "bader_charge_e": -0.06, "work_function_eV": {"clean": 5.75, "with_it": 5.27}, "d_band_centre_of_the_bonded_atoms_when_clean_eV": -2.13, "largest_move_of_a_slab_atom_Å": 0.16, "wavenumbers_cm-1": "91 92 158", "poses_and_their_eV_above_it_on_the_structures_mesh": [["Ir to 3 Ir", 0.0], ["Ir to 3 Ir", 0.08]], "structure_Å": "Ir1 0.00 0.00 1.83; Ir(s) -1.49 -0.85 0.08; Ir(s) 1.48 -0.86 0.08; Ir(s) -0.01 1.72 0.08"}, "run_times": ["a search for a fragment's poses with the learned potential PET-MAD (97 atoms): 60 s on 16 vCPUs (AMD EPYC).", "relaxations with a learned potential, and not DFT (97 atoms): 3 s on one shared H100.", "rev-vdW-DF2 relaxation of a slab, 3 runs (96 to 97 atoms): 58 to 144 s each on 16 vCPUs (AMD EPYC).", "rev-vdW-DF2 single point on a slab, with a search for lower electronic states, 3 runs (96 to 97 atoms): 31 to 459 s each on 16 vCPUs (AMD EPYC).", "r²SCAN+rVV10 single point on a slab, with a search for lower electronic states, 2 runs (96 to 97 atoms): 196 to 200 s each on 16 vCPUs (AMD EPYC).", "optB88-vdW single point on a slab, with a search for lower electronic states, 2 runs (96 to 97 atoms): 49 to 60 s each on 16 vCPUs (AMD EPYC).", "RPBE single point on a slab, with a search for lower electronic states, 2 runs (96 to 97 atoms): 44 to 59 s each on 16 vCPUs (AMD EPYC).", "rev-vdW-DF2 force constants of an adsorbate by finite differences in the DFT code (97 atoms): 107 s on 16 vCPUs (AMD EPYC)."]}